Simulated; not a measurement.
{"molecule": "ZnH(NMe2)", "what": "The cross section and rate for the ionisation of (dimethylamido)hydridozinc by electrons, with its polarisability, in the gas", "formula": "C2H7NZn", "ligands": {"NMe2": "dimethylamido"}, "about": "Each species is calculated as one molecule in vacuum, in its lowest form found. Molecules are chosen to fill series, and some have never been made.", "series": ["The ions of MH(NMe2), in the gas", "The ions of Zn(NMe2)X, in the gas", "The ions of ZnHX, in the gas", "The ions of ZnH₂₋ₙ(NMe2)ₙ, in the gas"], "method": {"structure": "The lowest form found of the neutral, a singlet, from starts that the learned potential OrbMol-v2 proposed. It was relaxed in ωB97X-D3(BJ), in PySCF.", "cross_section": "The binary-encounter-Bethe (BEB) model of Kim and Rudd (Phys. Rev. A 50, 3954), a formula with no fitted constant, on the binding and kinetic energies of Hartree–Fock orbitals from PySCF 2.15.1. Those are in def2-TZVP. The level with the largest share (100%) of the orbital that ωB97X-D3(BJ)'s ion lacks is moved to ωB97M-V's vertical ionisation energy, as is any that lies above that, and the others keep Hartree–Fock's energies, which are often too deep. The rates depend strongly on those levels, so they're rougher than the peak. It's the total over all the ions that a collision gives, but leaves out excitation followed by autoionisation. Orbitals of like energies are listed together. Atoms beyond Ne have that basis uncontracted, and SBKJC core potentials, after Huo and Kim (Chem. Phys. Lett. 319, 576). Ionisation from those cores is left out.", "on_G₀W₀'s_levels": "The same sum, on ωB97X-D3(BJ)'s orbitals in that basis, with their binding energies from PySCF's G₀W₀ (density-fitted, by analytic continuation), and with no level moved. Each estimates a band of the photoelectron spectrum, without spin–orbit coupling, though beyond about 20 eV a real band often breaks up into satellites. Levels that DFT puts deeper than 40 eV only keep DFT's energies, and are marked so. A level's make-up is Löwdin's, in the free atoms' orbitals.", "dipole_and_polarisability": "ωB97M-V without its VV10 term, in PySCF, with all electrons in x2c-TZVPPall and diffuse functions. The polarisability is the electronic part alone, from the dipole in small static fields."}, "checks_against_measurements": ["On 13 measured peak cross sections of main-group molecules (etchants, CO2 and halides of Si, Ga, Ge and Sn), BEB on Hartree–Fock's levels is off by a mean of 1.54 Å² (20.6%), and it misses the limits that were set beforehand (20% in values, 50% in their differences, and 85% of those with the right sign). Its mean signed error is -9.8%, and its largest is 3.71 Å². Its differences between related molecules are 38% off, and 10 of the 11 that are clearly not zero have the right sign. On those 13, BEB on G₀W₀'s levels is off by 22.7%, and misses the limits too. On 7 more (alcohols, oxides of nitrogen and C2H2), which are too few to judge, the two are off by 12.5% and 20.6%, or 16.1% and 19.5% with a rough value for SiMe4.", "The rates, and the cross sections away from the peak, aren't checked.", "On 240 measured photoelectron bands up to 20 eV, of 50 small closed-shell molecules with no metal (matched in order), G₀W₀ is off by a mean of 0.24 eV (1.6%) and at most 1.0 eV, which passes the limit of 3% that was set beforehand. On 58 measured first bands of closed shells, many with heavy atoms, G₀W₀ is off by a mean of 0.15 eV (1.3%) and at most 0.5 eV, which passes the limit of 3% that was set beforehand. Radicals' aren't checked.", "On 16 measured polarisabilities (of hydrides, halides, three metallocenes and OsO4), ωB97M-V is off by a mean of 0.31 Å³ (3.6%), which passes the limit of 6% that was set beforehand, as do its trends. It had no case like this one, so this counts as unchecked."], "vertical_ionisation_energy_eV": {"ωB97M-V": 7.73, "PBE0-D3(BJ)": 7.61, "r²SCAN-D4": 7.55, "B2GP-PLYP-D3(BJ)": 7.74, "CCSD(T)": 7.82}, "Hartree–Fock_orbitals_[binding_eV,kinetic_eV,electrons]": [[8.7, 43.5, 2, "moved to the ionisation energy"], [11.5, 28.1, 2], [12.5, 39.7, 2], [13.6, 34.6, 2], [14.3, 27.4, 2], [15.8, 38.2, 2], [16.3, 28.5, 2], [16.7, 37.0, 2], [20.8, 195.0, 2], [21.5, 300.1, 8], [22.8, 113.4, 2], [25.5, 38.0, 2], [31.6, 47.6, 2], [106.1, 151.2, 6], [158.4, 79.2, 2], [305.7, 436.0, 4], [422.1, 601.9, 2]], "BEB_cross_section_Å²": {"8 eV": 0.0503, "10 eV": 0.457, "12 eV": 0.885, "15 eV": 1.94, "20 eV": 4.2, "30 eV": 7.57, "50 eV": 10.5, "70 eV": 11.2, "100 eV": 11.0, "200 eV": 9.05, "500 eV": 5.62, "1000 eV": 3.53}, "its_peak": {"eV": 78, "Å²": 11.2}, "BEB_rate_coefficient_for_Maxwellian_electrons_m³_per_s": {"kT = 2 eV": {"value": 5.3e-16, "with_the_methods'_highest_and_lowest_ionisation_energies": [5.1e-16, 5.9e-16]}, "kT = 3 eV": {"value": 3.1e-15, "with_the_methods'_highest_and_lowest_ionisation_energies": [3e-15, 3.3e-15]}, "kT = 5 eV": {"value": 1.7e-14, "with_the_methods'_highest_and_lowest_ionisation_energies": [1.6e-14, 1.7e-14]}, "kT = 10 eV": {"value": 7.9e-14, "with_the_methods'_highest_and_lowest_ionisation_energies": [7.9e-14, 8.1e-14]}}, "on_G₀W₀'s_levels": {"G₀W₀_levels_[binding_eV,kinetic_eV,electrons,make-up]": [[8.0, 46.5, 2, "74% N 2p"], [11.0, 34.5, 2, "47% H 1s, 35% N 2p"], [12.1, 49.1, 2, "37% Zn 4s, 36% H 1s"], [13.0, 35.2, 2, "52% C 2p, 32% H 1s"], [13.6, 28.2, 2, "59% C 2p, 38% H 1s"], [14.7, 58.2, 2, "46% C 2p, 26% N 2p"], [15.2, 40.4, 2, "52% C 2p, 26% H 1s"], [15.5, 74.7, 2, "42% C 2p, 22% H 1s"], [17.1, 294.0, 8, "96% Zn 3d"], [17.2, 200.4, 2, "64% Zn 3d"], [20.1, 57.6, 2, "28% H 1s, 20% C 2s"], [22.7, 38.4, 2, "48% C 2s, 32% H 1s"], [27.1, 48.0, 2, "44% N 2s, 27% C 2s"], [90.5, 150.6, 6, "100% Zn 3p", "DFT's"], [137.7, 78.8, 2, "99% Zn 3s", "DFT's"], [279.8, 435.5, 4, "99% C 1s", "DFT's"], [391.3, 601.5, 2, "100% N 1s", "DFT's"]], "BEB_cross_section_Å²": {"8 eV": 0.00612, "10 eV": 0.367, "12 eV": 0.81, "15 eV": 1.96, "20 eV": 4.4, "30 eV": 7.99, "50 eV": 11.1, "70 eV": 11.9, "100 eV": 11.8, "200 eV": 9.84, "500 eV": 6.19, "1000 eV": 3.91}, "its_peak": {"eV": 80, "Å²": 11.9}, "BEB_rate_coefficient_for_Maxwellian_electrons_m³_per_s": {"kT = 2 eV": 4.8e-16, "kT = 3 eV": 3e-15, "kT = 5 eV": 1.7e-14, "kT = 10 eV": 8.3e-14}, "agreement": "Its first level, at 7.96 eV, is 3% above ωB97M-V's vertical ionisation energy. Its peak is 6% above that on Hartree–Fock's levels, and its rate at kT = 3 eV is 3% below theirs."}, "in_ωB97M-V": {"dipole_moment_D": 0.19, "mean_polarisability_Å³": 9.32}, "atoms_in_ωB97X-D3(BJ)_Å": "Zn 0.000 0.000 0.000; H 0.590 -1.338 0.418; C -1.179 1.885 -1.832; N -0.704 1.595 -0.499; C -0.854 2.724 0.391; H -1.058 1.021 -2.493; H -0.633 2.726 -2.288; H -2.248 2.155 -1.836; H -1.908 3.031 0.487; H -0.293 3.603 0.036; H -0.490 2.487 1.396", "run_times": ["ωB97X-D3(BJ) relaxations of a neutral species, with its vibrations, and its single points in four functionals and with spin–orbit coupling, and its ions at that structure, its Hartree–Fock orbitals and its dipole in small fields, in PySCF (11 atoms): 524 s on 4 vCPUs (Intel Xeon).", "ωB97X-D3(BJ) single points of a neutral and its cation, with the neutral's Hartree–Fock orbitals and G0W0 levels, in PySCF (11 atoms): 36 s on 4 vCPUs (AMD EPYC)."]}